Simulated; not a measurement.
{"property": "capture of carriers at a defect's level", "host": "wurtzite AlN", "formula": "AlN", "space_group": "P6_3mc", "defect": "C on a site of N next to O on a site of N", "symbol": "C_N–O_N", "level": "(+1/0)", "series": ["Capture at the levels of C_N–O_N in wurtzite AlN", "Capture at the (+1/0) level of C_N in wurtzite AlN, alone and with a neighbouring defect", "Capture at the (+1/0) level of O_N in wurtzite AlN, alone and with a neighbouring defect"], "method": "Every value is calculated by DFT, and not measured, in our plane-wave PAW DFT code. Each is under its method's name: the screened hybrid HSE06; DD-r²SCAN, which is r²SCAN with a share of 1/ε∞ = 0.236 of unscreened exact exchange; the middle-range hybrid HISS; or plain r²SCAN, whose gap is too narrow. The cell has 160 sites, on r²SCAN's lattice, with one mean-value k-point and smooth cutoffs centred on 510 eV (HSE06 and HISS) and 540 eV (DD-r²SCAN and r²SCAN). Each charge's start came from a search of many sites, shapes and spins in r²SCAN and HSE06, on an earlier build. HSE06 relaxed those starts. To find two states that a downhill path joins, one charge's structure is then given the other charge and relaxed. Each method relaxed both states at those spins, and followed each along the line through the minima, with closed shells kept unpolarised. Lower electronic states were searched for at both minima's structures, and not at the other points. The points take a looser SCF tolerance than the default, which moved a test's energy by under 0.2 meV. Where the carrier leaves its orbital on the defect, the difference of the two curves is extended as a straight line. Levels have Kumagai and Oba's correction (Phys. Rev. B 89, 195205), and count from that method's own band edges. The ions beyond the cell are added, as a second vibration that a point charge displaces, to the relaxation energies, Huang–Rhys factors, light, barriers and cross-sections. Cross-sections follow Alkauskas, Yan and Van de Walle (Phys. Rev. B 90, 075202), on each method's anharmonic curves. All take HSE06's electron–phonon coupling with the bands within 26 meV of the edge, uncorrected for the cell's charge, and a point charge's Sommerfeld factor at HSE06's harmonic mean mass. That analysis is by our own code. There is no spin–orbit coupling, dispersion term, vibrational entropy or narrowing of the gap by vibrations.", "lab_check": {"result": "This kind missed most of the marks that were set before it was compared with measurements. Only its levels passed. The figures are HSE06's, mostly for Si, Ge and GaN, and no gate oxide or silicon nitride was checked.", "levels": "Passed in HSE06 and DD-r²SCAN, and missed in the other two. 55 of 57 were found, and missed by 0.13 eV on average (10% of the gap), and by up to 0.67. DD-r²SCAN's missed by 0.13, HISS's by 0.18 and r²SCAN's by 0.28. Differences within a host missed by 0.14 eV, which is 90% of their mean size, though those over 0.2 eV had the right sign in 93% of pairs. The only three in oxides (Ga₂O₃ and ZnO) were all about 0.4 eV too shallow (34 to 71% of their depth). HSE06's gaps of GaN and AlN are 8% too narrow, and the other hybrids' 5 to 16% too wide. Oxides' gaps may be further off.", "relaxation_energies": "Missed. 20 were too large by 0.17 eV on average (53% of the measured mean), as an offset and not a factor, and the other hybrids' were larger still. In GaN about 0.07 eV of that comes from how the measured ones are defined. Changes within a host were good to 28%, and those over 0.1 eV had the right sign in 96% of pairs. Ten phonon energies were 37% too low, largely as they leave out the ions beyond the cell.", "light": "Missed. All 16 energies were too low, by 0.45 eV on average (17%; DD-r²SCAN's missed by 12% and HISS's by 11%) and by up to 1.3 in ZnO, though changes over 0.2 eV within a host all had the right sign. Ten widths in GaN were within 11% on average, but their order was unreliable.", "cross_sections": "Missed badly. 30 of 44 got a value. The 16 that release under three times their relaxation energy were off by a median factor of 10, and by up to 10⁵. The other 14 were off by a median factor of about 6,000, and by up to 10¹⁰ or more, nearly all too low, as were all 7 at attractive centres.", "barriers": "Missed. The cross-sections' own had a value for only 11, which missed by 0.02 eV on average, or as much as their size. Of the 16 classical barriers on the curves, 8 were under 0.1 eV, and the rest were 0.12 to 2.3 eV. So a high barrier or a small cross-section here doesn't show that the real capture is slow."}, "known_error": "A random sample, of 69 levels of 25 defects, was repeated in HSE06 in a cell about twice as large, at one k-point. In gaps over 2 eV the levels moved by 0.3% of the gap on average, the relaxation energies by 1.5% of their mean and the barriers by 5% of theirs. In narrower gaps those were 1.3%, 7% and 27%, the last mostly in a few cases. Cross-sections typically moved under twofold, but at worst by over 10⁵ (in Ge). By the later, fuller set of those repeats, about one in nine distances between the minima, and one in seven Huang–Rhys factors, moved by 10% or more. Searching 26 crossings in all coordinates changed their barriers by about 20% of their mean, and lowered 5 by over 0.1 eV. In a small cell, VASP's HSE06 repeated 172 sums of the two relaxation energies to 0.3% of their mean in the wider gaps, and to 0.5% in the narrower. In one more it ended in another electronic state, and was 55% higher. A barrier that rests on an extended curve is rough. Searching 61 defects again, with three times the random moves, found a lower state at 7 of their 183 stable charges (4%).", "definitions": "Q is the mass-weighted distance along the straight line from the higher charge's minimum (x = 0) to the lower's (x = 1). A charge's relaxation energy is its energy at the other's structure above its own minimum. Its phonon energy is from the cell's curvature along Q about that minimum, and its Huang–Rhys factor counts the phonons in its relaxation. A barrier on the curves is the least classical energy at which the two states meet, with the carrier at its band's edge. Tunnelling or a crossing off the line can make a real activation energy far lower, and a repulsive centre's field adds to it. Marcus's is (released − λ)²/4λ, for the mean relaxation energy λ, where the two are within twofold. A capture is inverted if it releases more than the final charge's relaxation energy. Light's energies are vertical ones, between the level and that band's edge. They're given where they lie in the gap and both charges keep the carrier on the defect, and don't show that it glows. A width is at half height, for a Gaussian. It takes one vibration along the line for all those in the cell, and so is narrower than they would give wherever soft and stiff ones both take part. A cross-section is for direct capture by many phonons alone, into one final structure, and is the coefficient over √(3kT/m), with the density-of-states mass. It leaves out capture through excited or hydrogen-like states, other vibrations, Auger capture and light, so a real one can be far larger. The carrier is taken to be in its band, though many oxides trap holes by themselves. A host's atom between the sites, with an empty site beside it, has sometimes just swung aside by about 1 Å, with its bonds whole. A small v is a vacancy.", "notes_with_values_in_HSE06_unless_they_name_another_method": ["Some of these results are doubtful; see the notes after them."], "band_gap_eV": {"HSE06": 5.59, "DD-r²SCAN": 6.65, "HISS": 6.62, "r²SCAN": 4.91}, "level_above_valence_band_eV": {"HSE06": 1.16, "DD-r²SCAN": 1.71, "HISS": 1.64, "r²SCAN": 0.71}, "distance_between_the_minima_u½Å": {"HSE06": 1.11, "DD-r²SCAN": 1.12, "HISS": 1.14, "r²SCAN": 1.06}, "longest_move_of_an_atom_Å": {"HSE06": 0.1, "DD-r²SCAN": 0.1, "HISS": 0.11, "r²SCAN": 0.09}, "part_of_each_relaxation_energy_from_ions_beyond_the_cell_eV": 0.2, "states": [{"charge": 1, "net_spin_μB": 1, "structure_in_HSE06": "One C lies on a 4-fold site of N, with 4 Al at 1.90 to 2.05 Å. One O lies on a 4-fold site of N, with 4 Al at 1.93 to 1.96 Å. Those two atoms are 3.12 Å apart.", "relaxation_energy_eV": {"HSE06": 0.75, "DD-r²SCAN": 0.82, "HISS": 0.86, "r²SCAN": 0.68}, "phonon_energy_meV": {"HSE06": 61, "DD-r²SCAN": 63, "HISS": 64, "r²SCAN": 60}, "Huang_Rhys_factor": {"HSE06": 11.0, "DD-r²SCAN": 12.0, "HISS": 12.0, "r²SCAN": 9.7}}, {"charge": 0, "net_spin_μB": 0, "structure_in_HSE06": "One C lies on a 4-fold site of N, with 4 Al at 1.86 to 1.91 Å. One O lies on a 4-fold site of N, with 4 Al at 1.91 to 2.01 Å. Those two atoms are 3.14 Å apart.", "relaxation_energy_eV": {"HSE06": 0.82, "DD-r²SCAN": 0.88, "HISS": 0.93, "r²SCAN": 0.77}, "phonon_energy_meV": {"HSE06": 67, "DD-r²SCAN": 69, "HISS": 71, "r²SCAN": 67}, "Huang_Rhys_factor": {"HSE06": 11.0, "DD-r²SCAN": 12.0, "HISS": 12.0, "r²SCAN": 10.0}}], "electron_capture": {"reaction": "C_N–O_N(+1) + e⁻ → C_N–O_N(0)", "centre": "attractive", "energy_released_eV": {"HSE06": 4.43, "DD-r²SCAN": 4.94, "HISS": 4.98, "r²SCAN": 4.2}, "barrier_on_the_curves_eV": {"HSE06": "over 2.5", "DD-r²SCAN": "over 2.5", "HISS": "over 2.5", "r²SCAN": "over 2.5"}, "Marcus's_barrier_eV": {"HSE06": "over 2.5", "DD-r²SCAN": "over 2.5", "HISS": "over 2.5", "r²SCAN": "over 2.5"}, "emitted_light_eV": {"HSE06": 3.61, "DD-r²SCAN": 4.05, "HISS": 4.05, "r²SCAN": 3.43}, "its_width_at_0_K_eV": {"HSE06": 0.6, "DD-r²SCAN": 0.62, "HISS": 0.63, "r²SCAN": 0.58}, "absorbed_light_that_frees_the_carrier_eV": {"HSE06": 5.19, "DD-r²SCAN": 5.75, "HISS": 5.84, "r²SCAN": 4.87}, "doubts_on_the_cross_section": "In HSE06 the capture releases over three times its relaxation energy, where one vibration gives far too little, and other routes usually take over. An attractive centre often captures much faster through its hydrogen-like states.", "direct_multiphonon_cross_section_at_300_K_cm²": {"HSE06": "under 1e-24", "DD-r²SCAN": "under 1e-24", "HISS": "under 1e-24", "r²SCAN": "under 1e-24"}, "in_HSE06": {"coupling_eV_per_u½Å": 0.014, "coupling_taken_at": "C_N–O_N(0)", "Sommerfeld_factor_at_300_K": 11.0}}, "hole_capture": {"reaction": "C_N–O_N(0) + h⁺ → C_N–O_N(+1)", "centre": "neutral", "energy_released_eV": {"HSE06": 1.16, "DD-r²SCAN": 1.71, "HISS": 1.64, "r²SCAN": 0.71}, "barrier_rests_on_an_extended_curve_in": "HSE06, DD-r²SCAN, HISS and r²SCAN", "barrier_on_the_curves_eV": {"HSE06": 0.06, "r²SCAN": 0.0}, "Marcus's_barrier_eV": {"HSE06": 0.04, "DD-r²SCAN": 0.22, "HISS": 0.16, "r²SCAN": 0.0}, "emitted_light_eV": {"HSE06": 0.41, "DD-r²SCAN": 0.9, "HISS": 0.78}, "its_width_at_0_K_eV": {"DD-r²SCAN": 0.57, "HISS": 0.59}, "absorbed_light_that_frees_the_carrier_eV": {"HSE06": 1.98, "DD-r²SCAN": 2.59, "HISS": 2.57, "r²SCAN": 1.48}, "direct_multiphonon_cross_section_at_300_K_cm²": {"HSE06": 5.8e-15, "DD-r²SCAN": 2.2e-16, "HISS": 7.1e-16, "r²SCAN": 1.7e-14}, "its_range_among_the_hybrids_in_decades": 1.4, "in_HSE06": {"coupling_eV_per_u½Å": 0.069, "coupling_taken_at": "C_N–O_N(+1)", "Sommerfeld_factor_at_300_K": 1.0, "coefficient_at_300_K_cm³_per_s": 5.4e-08, "cross_section_cm²": {"150 K": 7.6e-15, "450 K": 5.4e-15}, "its_activation_energy_near_300_K_eV": -0.01}}, "agreement_between_methods": {"the_level_lies": {"in the gap's lower half": "HSE06, DD-r²SCAN, HISS and r²SCAN"}, "the_lower_barrier_on_the_curves_is": {"the hole's": "HSE06, DD-r²SCAN, HISS and r²SCAN"}, "the_electron's_capture_is": {"inverted": "HSE06, DD-r²SCAN, HISS and r²SCAN"}, "the_hole's_capture_is": {"inverted": "HSE06, DD-r²SCAN, HISS and r²SCAN"}, "range_of_λ_among_the_hybrids_as_percent_of_its_mean": 13}, "atoms_in_HSE06": {"orbital_that_takes_the_carrier": "By Löwdin's projections at x = 0.5 and one k-point, which can make like atoms differ, it has 54% on C1 (mostly p), 9% on Al7 (mostly p), 6% on N1 (mostly p) and 5% on N3 (mostly p), and 4% on the half of the atoms that is furthest from the defect.", "bonds_and_near_distances_that_change_most_Å_from_+1_to_0": ["Al7–C1 2.049 → 1.910", "Al3–C1 1.950 → 1.889", "Al1–O1 1.961 → 2.013", "Al4–C1 1.955 → 1.904", "Al7–N4 1.863 → 1.912", "Al8–N3 1.938 → 1.894"], "columns": "atom | place at x = 0, in Å from the defect's middle | move to x = 1, in Å | moments at x = 0 and 1, in μB | Bader charges likewise", "nearest_atoms": ["C1 | -0.78 1.35 0.04 | 0.01 0.02 -0.05 | 0.50 0.00 | -2.47 -3.05", "O1 | 0.78 -1.35 -0.04 | 0.01 0.00 -0.01 | 0.00 0.00 | -1.79 -1.79", "Al1 | -0.85 -0.47 0.60 | -0.01 0.08 -0.01 | 0.03 0.00 | 2.46 2.45", "Al2 | 0.77 -3.18 0.57 | 0.00 0.02 -0.01 | 0.00 0.00 | 2.49 2.49", "Al3 | 0.84 2.32 0.53 | -0.07 -0.03 0.04 | 0.05 0.00 | 2.46 2.46", "Al4 | -2.41 2.31 0.56 | 0.07 -0.03 0.01 | 0.03 0.00 | 2.46 2.45", "Al5 | 2.37 -0.38 0.57 | -0.01 0.01 0.00 | 0.00 0.00 | 2.49 2.49", "Al6 | 0.77 -1.31 -2.00 | -0.01 0.01 0.00 | 0.00 0.00 | 2.49 2.49", "Al7 | -0.77 1.43 -2.01 | -0.02 -0.03 0.09 | 0.10 0.00 | 2.46 2.45", "N1 | 0.77 2.28 2.44 | 0.03 0.02 0.05 | 0.06 0.00 | -2.45 -2.49", "N2 | -2.35 2.28 2.46 | -0.01 0.01 0.03 | 0.04 0.00 | -2.46 -2.49", "N3 | -0.78 -0.40 -2.49 | 0.00 -0.03 -0.05 | 0.05 0.00 | -2.46 -2.49", "N4 | 0.79 2.30 -2.53 | -0.01 -0.01 -0.02 | 0.02 0.00 | -2.48 -2.48", "Al8 | -0.79 -0.41 -4.43 | 0.00 0.00 -0.01 | 0.01 0.00 | 2.48 2.48"]}, "curves_in_HSE06": {"columns": "x | Q in u½Å | the cell's energy in eV above its own minimum, of C_N–O_N(+1) | of C_N–O_N(0). Brackets mark a point that the curve leaves out, as one charge's electrons are changing their state there or before it, and a dash one that wasn't obtained.", "points": ["-2.25 | -2.49 | 2.590 | 5.861", "-1.63 | -1.81 | 1.392 | 3.981", "-1.06 | -1.17 | 0.594 | 2.507", "-0.51 | -0.56 | 0.137 | 1.379", "0.00 | 0.00 | 0.000 | 0.624", "0.25 | 0.28 | 0.034 | 0.356", "0.50 | 0.55 | 0.137 | 0.160", "0.75 | 0.83 | 0.310 | 0.041", "1.00 | 1.11 | 0.552 | 0.000", "1.47 | 1.62 | (1.155) | 0.146", "1.94 | 2.15 | – | 0.610", "2.41 | 2.67 | – | 1.411", "2.89 | 3.20 | – | 2.614"]}, "host_crystal": {"primitive_cell_Å": ["3.1071 0.0000 0.0000", "-1.5536 2.6908 0.0000", "0.0000 0.0000 4.9789"], "supercell_matrix": [[-4, 0, 0], [1, -2, 2], [2, 5, 0]], "nearest_image_Å": 12.4, "means_over_directions_in_r²SCAN": {"optical_permittivity": 4.24, "static_permittivity": 8.23, "mean_longitudinal_optical_phonon_meV": 113}, "masses_of_one_band_and_valley_in_HSE06": {"electron": {"density_of_states": 0.3, "harmonic_mean": 0.3}, "hole": {"density_of_states": 1.6, "harmonic_mean": 0.64}}}, "notes_on_the_results": {"notes_with_values_in_HSE06_unless_they_name_another_method": ["This C_N–O_N(0) lies 0.03 eV above the lowest that was found at that charge. The level between the two charges' lowest states is at 1.13 eV from the valence band's edge."]}, "run_times": ["HSE06 relaxation and search for lower electronic states in our DFT code, 3 runs (160 atoms): 18 to 29 s each on one H100.", "HSE06 in our DFT code: both charges' relaxations, the points of both curves, and the searches for lower electronic states (160 atoms): 129 s on one H100.", "HSE06 relaxation of the perfect supercell, and band edges in the primitive cell, in our DFT code (160 atoms): 10 s on one H200.", "HSE06 electron–phonon couplings with the band edges in our DFT code (160 atoms): 93 s on one H100.", "DD-r²SCAN in our DFT code: both charges' relaxations, the points of both curves, and the searches for lower electronic states (160 atoms): 172 s on one H100.", "DD-r²SCAN relaxation of the perfect supercell, and band edges in the primitive cell, in our DFT code (160 atoms): 15 s on one H200.", "HISS in our DFT code: both charges' relaxations, the points of both curves, and the searches for lower electronic states (160 atoms): 183 s on one H100.", "HISS relaxation of the perfect supercell, and band edges in the primitive cell, in our DFT code (160 atoms): 26 s on one H200.", "r²SCAN in our DFT code: both charges' relaxations, the points of both curves, and the searches for lower electronic states (160 atoms): 526 s on 32 vCPUs (AMD EPYC 9755).", "r²SCAN relaxation of the perfect supercell, and band edges in the primitive cell, in our DFT code (160 atoms): 20 s on one H200."]}